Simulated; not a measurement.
{"formula": "SnGeSe2", "space_group": "Pmc2_1", "property": "Raman spectrum", "method": {"name": "harmonic modes at Γ, from force constants by displacements in r²SCAN+rVV10, and Born charges and Raman tensors by perturbation theory in r²SCAN, with Placzek's formula for a powder's areas at 532 nm and 300 K, off resonance", "program": "The DFT code, with our own scripts for the modes, their symmetries and their areas", "known_error": "In our tests on 40 insulators, half of 110 measured Raman lines were met within 1.4%, and nine in ten within 7%; the line of largest area was the one that is measured strongest in 8 of 10 crystals (whose spectra we took from memory), and no efficiency was set against a measured one."}, "notes": ["Strongest means of largest area. Widths aren't calculated, and a narrow line may stand taller.", "Only a few kinds of bond are examined in naming a mode's motion, so it may also stretch others.", "Polar modes are given at their transverse frequencies, with only the Raman area that is scattered within about 15 cm⁻¹ of those. Their longitudinal and oblique waves scatter at other frequencies, and are left out of the lines, the total and the shares.", "Stability away from Γ wasn't calculated.", "The values leave out spin–orbit coupling."], "caution": "Some of these results are doubtful; see the notes after them.", "structure": {"cell": {"a": 3.951, "b": 4.58, "c": 11.187}, "sites": [["Sn", "2a", 0, 0.1354, 0], ["Ge", "2b", 0.5, 0.3762, 0.2366], ["Se", "2a", 0, 0.261, 0.7542], ["Se", "2b", 0.5, 0.2692, 0.4585]], "relaxed_in": "r²SCAN+rVV10", "starting_structure": "a calculated one from the Materials Project"}, "values": {"lines_allowed_by_symmetry": 21, "strongest_line_cm-1": 143, "strongest_line_percent_of_area": 19, "strongest_line_efficiency_1e-9_per_cm_per_sr": 21000, "total_efficiency_1e-9_per_cm_per_sr": 110000, "lines": [{"frequency_cm-1": 35, "symmetry": "A2", "area_percent_of_strongest": null, "kinetic_energy_and_motion": "Sn 44%, Se 40%, Ge 16%"}, {"frequency_cm-1": 36, "symmetry": "A1", "area_percent_of_strongest": null, "kinetic_energy_and_motion": "Sn 52%, Se 35%"}, {"frequency_cm-1": 58, "symmetry": "B2", "area_percent_of_strongest": 3, "kinetic_energy_and_motion": "Se 42%, Sn 31%, Ge 28%"}, {"frequency_cm-1": 63, "symmetry": "A2", "area_percent_of_strongest": "<1", "kinetic_energy_and_motion": "Ge 38%, Se 32%, Sn 30%"}, {"frequency_cm-1": 65, "symmetry": "B1", "area_percent_of_strongest": 60, "kinetic_energy_and_motion": "Sn 41%, Ge 32%, Se 27%"}, {"frequency_cm-1": 72, "symmetry": "A1", "area_percent_of_strongest": 20, "kinetic_energy_and_motion": "Se 41%, Ge 31%, Sn 28%"}, {"frequency_cm-1": 75, "symmetry": "A1", "area_percent_of_strongest": 65, "kinetic_energy_and_motion": "Se 38%, Sn 32%, Ge 30%"}, {"frequency_cm-1": 82, "symmetry": "B2", "area_percent_of_strongest": "<1", "kinetic_energy_and_motion": "Se 45%, Sn 34%, Ge 21%"}, {"frequency_cm-1": 89, "symmetry": "B2", "area_percent_of_strongest": 5, "kinetic_energy_and_motion": "Sn 42%, Se 37%, Ge 22%"}, {"frequency_cm-1": 136, "symmetry": "A1", "area_percent_of_strongest": 98, "kinetic_energy_and_motion": "Se 68%, Sn 30%"}, {"frequency_cm-1": 140, "symmetry": "B1", "area_percent_of_strongest": 22, "kinetic_energy_and_motion": "Se 54%, Ge 30%, Sn 16%; stretches Ge–Se"}, {"frequency_cm-1": 143, "symmetry": "A2", "area_percent_of_strongest": 100, "kinetic_energy_and_motion": "Se 59%, Ge 24%, Sn 17%"}, {"frequency_cm-1": 148, "symmetry": "A2", "area_percent_of_strongest": 4, "kinetic_energy_and_motion": "Se 70%, Ge 22%; stretches Ge–Se"}, {"frequency_cm-1": 152, "symmetry": "B2", "area_percent_of_strongest": 2, "kinetic_energy_and_motion": "Se 61%, Sn 30%"}, {"frequency_cm-1": 152, "symmetry": "B1", "area_percent_of_strongest": 8, "kinetic_energy_and_motion": "Se 74%, Ge 17%; stretches Ge–Se"}, {"frequency_cm-1": 164, "symmetry": "B2", "area_percent_of_strongest": 20, "kinetic_energy_and_motion": "Se 71%, Sn 24%"}, {"frequency_cm-1": 166, "symmetry": "A1", "area_percent_of_strongest": 43, "kinetic_energy_and_motion": "Se 73%, Sn 24%"}, {"frequency_cm-1": 185, "symmetry": "A1", "area_percent_of_strongest": 27, "kinetic_energy_and_motion": "Se 56%, Ge 44%; stretches Ge–Se"}, {"frequency_cm-1": 195, "symmetry": "B2", "area_percent_of_strongest": 13, "kinetic_energy_and_motion": "Se 50%, Ge 49%; stretches Ge–Se"}, {"frequency_cm-1": 202, "symmetry": "A1", "area_percent_of_strongest": 36, "kinetic_energy_and_motion": "Ge 57%, Se 43%; stretches Ge–Se"}, {"frequency_cm-1": 222, "symmetry": "B2", "area_percent_of_strongest": 1, "kinetic_energy_and_motion": "Se 50%, Ge 46%; stretches Ge–Se"}], "optical_modes_by_where_symmetry_allows_them": {"Raman": "4A2", "Raman and infrared": "7A1 + 3B1 + 7B2"}, "mean_electronic_permittivity": 14.21}, "ground_state": {"method": "r²SCAN+rVV10", "program": "dft", "energy_above_hull_meV_per_atom": 21, "magnetic_order": "none"}, "notes_on_the_results": {"notes": ["Its lines under 50 cm⁻¹ aren't counted among the strongest, in the shares or in the efficiencies. They lie close to the laser's own line, and their areas go nearly as the inverse square of an unsure frequency. As calculated, and in percent of the strongest line above 50 cm⁻¹, those areas are 32 at 35 and 82 at 36 cm⁻¹.", "The line at 136 cm⁻¹ is 98% as strong as the strongest, so a small error could make them change places.", "In the vibration at 143 cm⁻¹, with the largest move of an atom taken as 0.1 Å, the first-order changes of length include −0.10 to +0.10 Å for Ge–Se (2.53 to 2.59 Å long, and changing most at 2.59) and −0.11 to +0.11 Å for Sn–Se (2.75 to 2.81 Å long, and changing most at 2.75).", "For the three strongest lines above 50 cm⁻¹, the sites with at least 15% of the kinetic energy are: Se2 (43%), Ge (24%), Sn (17%) and Se1 (15%) in the A2 line at 143 cm⁻¹; Se1 (66%) and Sn (30%) in the A1 line at 136 cm⁻¹; Sn (32%), Se2 (31%) and Ge (30%) in the A1 line at 75 cm⁻¹. An element's sites are numbered in the structure's order.", "With a least direct gap of only 1.23 eV in r²SCAN+rVV10, the Raman strengths are rough, and in our test a gap of 1.2 eV gave ZnO the wrong strongest line. They grow fast as a gap narrows, so any error in the gap shows in them, and a laser of 2.33 eV that is near the real gap, or above it, gives other strengths, by resonance.", "The remaining notes are on the crystal's structure and ground state.", "At its size, the gap in r²SCAN+rVV10 is typically 20 to 40% too narrow, by our tests, and can be under half the real one."]}, "run_times": {"this_property": ["r²SCAN+rVV10 finite-difference Γ-point phonons with their ground state (8 atoms, 120 k-points): 8.1 min on 4 vCPUs (Intel Xeon Platinum 8375C).", "r²SCAN DFPT permittivity and Born charges with their ground state (8 atoms, 120 k-points, 360-point k-mesh for the density and further k-points of its own for the field's response): 7.8 min on 4 vCPUs (Intel Xeon 6975P-C).", "r²SCAN DFPT Raman tensors and χ⁽²⁾ with their ground state (8 atoms, 60 k-points, 840-point k-mesh for the density and further k-points of its own for the field's response): 23 min on 16 vCPUs (Intel Xeon).", "Together these used 7.3 vCPU-hours."]}}